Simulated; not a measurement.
{"formula": "Ca2ScNbO6", "space_group": "P2_1/c", "property": "refractive index and optical absorption", "method": {"name": "r²SCAN by independent particles, moved to HSE06's gap, without excitons, local fields, phonons or spin–orbit coupling", "program": "dft", "known_error": "In our tests on 54 crystals with direct gaps over 1.2 eV, it missed the refractive index measured below the gap by 3% on average, while Abbe numbers were about a quarter too high, and absorption near the edge was often only half the measured."}, "notes": ["The onsets share the error of HSE06's gap. In our tests on 35 oxides of early transition metals to which it gave over 4 eV, HSE06's gap was always wider than the measured one, mostly an edge of absorption, by 1.0 eV on average.", "The remaining notes are on the crystal's structure and ground state.", "In a wide-gap oxide of Ti, V, Nb, Ta, Mo or W, the gap in r²SCAN is typically 0 to 15% below the measured edge of absorption, by our tests."], "structure": {"cell": {"a": 5.485, "b": 5.658, "c": 9.581, "beta": 124.96}, "sites": [["Ca", "4e", 0.2615, 0.0516, 0.7486], ["Sc", "2a", 0, 0, 0], ["Nb", "2d", 0.5, 0, 0.5], ["O", "4e", 0.1591, 0.0339, 0.2571], ["O", "4e", 0.2576, 0.6962, 0.0495], ["O", "4e", 0.3604, 0.2104, 0.0539]], "relaxed_in": "r²SCAN", "starting_structure": "a calculated one from the Materials Project"}, "values": {"refractive_index_at_long_wavelengths": 2.06, "electronic_permittivity": 4.26, "refractive_index_at_589_nm": 2.11, "refractive_index_at_589_nm_by_polarisation": {"at 59° from c": 2.1, "at 24° from a": 2.12, "along b": 2.12}, "birefringence_at_long_wavelengths": 0.015, "birefringence_at_589_nm": 0.016, "abbe_number": 29, "onset_of_direct_absorption_at_1_per_μm_eV": 5.0, "onset_above_band_gap_eV": 0.09, "onset_of_direct_absorption_at_10_per_μm_eV": 5.17, "direct_absorption_at_589_nm_per_μm": 0, "efficiency_of_an_ideal_solar_cell_0.5_μm_thick_by_direct_absorption_percent": 0.0}, "ground_state": {"method": "r²SCAN", "program": "dft", "energy_above_hull_meV_per_atom": 0, "magnetic_order": "none"}, "notes_on_the_results": {"notes": ["Every transition is moved up by 1.07 eV, which makes the least direct gap 4.91 eV, as in HSE06. That is also its band gap.", "The transition across r²SCAN's least direct gap, at Γ, is weak: its Kane energy 2|p|²/m is 0.40 eV, as a mean over polarisations. The first transition at that point whose mean Kane energy is 1 eV or more lies 0.22 eV higher.", "Some polarisation reaches 1 per μm at 4.96 eV, and at 5.05 eV all of them do, a spread of 0.09 eV. The first polarisation lies along b and the last nearly perpendicular to the bc plane, 90° apart.", "Up to 12 eV, the mean ε₂, smoothed, has peaks of 6.7 at 6.2 eV, 5.4 at 7.6 eV and 6.0 at 9.4 eV."]}, "run_times": {"this_property": ["HSE06 single point with band energies (20 atoms, 24 k-points, bands at 6 k-points): 27 s on 16 vCPUs (AMD EPYC).", "r²SCAN single point with independent-particle optics, 2 runs (20 atoms, 72 k-points): 54 s (1 k-point for the optics, 73 empty bands) and 16 min (96 empty bands) on 4 vCPUs (Intel Xeon).", "Together these used 73 vCPU-minutes."]}}